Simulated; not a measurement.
{"formula": "BiCu3O2(SeO3)2I", "space_group": "Pmmn", "property": "orbital make-up of the electronic states", "method": {"name": "r²SCAN+U+rVV10 (U = 3 eV on Cu), with Löwdin's projections of the states", "program": "our DFT code", "known_error": "In our tests on eleven compounds of Cr to Ni, VASP's U, which acts on other orbitals than our DFT code's, gave the d states 1 to 9 points more of the valence edge, in one made the lowest empty state another band's, and moved the d states' centre up by up to 0.4 eV and the anion's p down by up to 0.6 in the five where those were compared, while another choice of orbitals often changes a share by 10 to 60% of itself."}, "notes": ["Our DFT code projects the states on free atoms' orbitals, made orthogonal by Löwdin's method, and our own script averages over energy, so counts and shares are approximate.", "A shell's centre is the mean energy of the middle 80% of its filled states, over all its element's atoms, and its marks are the means around their 10% and 90% points. Its count includes its share of the bonds, so a formally empty shell has one too.", "What a shell has below the lowest energy that is counted, as in the 2s bands of N, O and F, is left out, so its count can be short.", "Energies are from the valence-band top, and states are counted down to −12 eV, or −17 for Bi 6s. A shell may have gaps between its marks, so its centre is a mean and needn't be a level. Weight in a distant band can pull a mark far out, and the centre too.", "The U lowers the filled states of the shell that it acts on and raises the empty ones, so these figures depend on its size.", "The shares of the highest filled and the lowest empty state are means over any states that are degenerate with them. Those within 0.3 eV can differ, since a flatter band nearby can outweigh that state.", "The rest of the states lies in shells that aren't named, such as most elements' outer s, or in no orbital, as between the atoms. Most metals' empty p shells aren't projected on, so their neighbours' counts and shares take in part of that weight.", "These states are calculated without spin–orbit coupling, which would split Bi 6p, I 5p and Se 4p.", "The remaining notes are on the crystal's structure and ground state.", "In our tests on ten oxides and oxychlorides of divalent Cu, the gap in r²SCAN with a U missed measured ones by 0.4 eV on average, and was from 1.0 too narrow to 0.4 too wide.", "With spin–orbit coupling a gap in r²SCAN+U+rVV10 is usually too narrow, so it needn't be nearer the real one than the gap without.", "r²SCAN+U+rVV10 can choose the wrong magnetic order, or give one to a crystal that really has none.", "Where Cu is beyond divalent, the gap and the moments can be false: r²SCAN with a U gave both to LaCuO₃, whose films are paramagnetic metals (Wang et al., arXiv:2504.07369, 2025)."], "caution": "The crystal's structure or ground state is in some doubt; see the notes after the results.", "structure": {"origin_choice": 2, "cell": {"a": 6.367, "b": 9.714, "c": 7.314}, "sites": [["Bi", "2a", 0.25, 0.25, 0.2424], ["Cu", "2a", 0.25, 0.25, 0.7944], ["Cu", "4c", 0, 0, 0], ["Se", "4e", 0.25, 0.5555, 0.6116], ["I", "2b", 0.25, 0.75, 0.1648], ["O", "4e", 0.25, 0.1138, 0.992], ["O", "4e", 0.25, 0.1174, 0.591], ["O", "8g", 0.0406, 0.5834, 0.7549]], "relaxed_in": "r²SCAN+U+rVV10 (U = 3 eV on Cu)", "starting_structure": "a calculated one from the Materials Project"}, "values": {"filled_shells": {"Bi 6s": {"electrons_per_atom": 1.8, "centre_eV": -8.89, "lower_mark_eV": -11.2, "upper_mark_eV": -2.0}, "Bi 6p": {"electrons_per_atom": 1.2, "centre_eV": -4.75, "lower_mark_eV": -7.4, "upper_mark_eV": -1.8}, "Cu 3d": {"electrons_per_atom": 9.2, "centre_eV": -3.97, "lower_mark_eV": -6.0, "upper_mark_eV": -2.2}, "Se 4p": {"electrons_per_atom": 2.1, "centre_eV": -5.91, "lower_mark_eV": -7.7, "upper_mark_eV": -2.6}, "I 5p": {"electrons_per_atom": 5.6, "centre_eV": -0.9, "lower_mark_eV": -3.6, "upper_mark_eV": -0.2}, "O 2p": {"electrons_per_atom": 4.9, "centre_eV": -3.93, "lower_mark_eV": -7.2, "upper_mark_eV": -1.6}}, "shares_within_0.3_eV_of_the_valence_band_top_percent": {"I 5p": 64, "O 2p": 16, "Cu 3d": 14, "Se 4p": 2, "the rest": 4}, "shares_within_0.3_eV_of_the_conduction_band_bottom_percent": {"Cu 3d": 63, "O 2p": 19, "Se 4p": 4, "Bi 6p": 3, "I 5p": 2, "the rest": 9}, "shares_of_the_highest_filled_state_percent": {"I 5p": 59, "Cu 3d": 24, "O 2p": 11, "Se 4p": 2, "Bi 6p": 1, "the rest": 4}, "shares_of_the_lowest_empty_state_percent": {"Cu 3d": 66, "O 2p": 12, "Bi 6p": 5, "Se 4p": 3, "I 5p": 1, "the rest": 13}, "other_spins_edge_below_the_valence_band_top_eV": 0.03, "other_spins_edge_above_the_conduction_band_bottom_eV": 1.95, "top_and_bottom_have_opposite_spins": false}, "ground_state": {"method": "r²SCAN+U+rVV10", "program": "our DFT code", "energy_above_hull_meV_per_atom": 0, "magnetic_order": "ferromagnetic", "kind_of_order_is_decided_in_this_method": false}, "notes_on_the_results": {"notes": ["The remaining notes are on the crystal's structure and ground state.", "The magnetic order is undecided, since the lowest states are too close to rank with confidence.", "The gap depends on the order: in r²SCAN+U+rVV10 and on the same k-points, another state, with opposed spins and no net moment, has a gap that is 0.07 eV wider.", "The electrons with a U may settle in several states, and this is the lowest that a search found in this cell.", "The ground state's band edges weren't searched for again with spin–orbit coupling, so its gap with that may be too wide."]}, "run_times": {"this_property": ["Our DFT code, r²SCAN+U+rVV10 single point with density of states (30 atoms, 48 k-points, 432-point k-mesh for the density of states, spin-polarised): 2.6 min on 16 vCPUs (AMD EPYC)."]}}